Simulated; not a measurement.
{"formula": "MoSeS", "space_group": "R3m", "property": "point defect", "of": {"defect": "N on Se's site"}, "method": {"name": "r²SCAN+rVV10 supercell at one k-point, searched from several starting structures in PBEsol, corrected for its size, and set against HSE06's band edges", "program": "VASP 6.6.1, with our DFT code for the band edges and the permittivity, and pydefect 0.10.1 for the correction", "known_error": "Twenty-four acceptors' levels were 0.26 eV from measured ones on average, and mostly too deep; formation energies were 0.5 eV off for Schottky and Frenkel pairs, nearly all in halides, and a like calculation of neutral oxygen vacancies was 0.8 eV off."}, "notes": ["Charges from +1 to −1 were calculated, in a supercell of 48 atoms whose images lie 9.8 Å apart. There, at one mean-value k-point, away from Γ, VASP relaxed six defect structures with PBEsol, and then, with r²SCAN+rVV10, the best at each charge that the defect held. A relaxation stops, often at its first step in the second functional, once it is predicted to gain under 4 meV more in the first or 8 meV in the second, and that gain is counted. One that runs out of steps may have up to 50 meV left. The size correction (after Kumagai and Oba) uses a static permittivity of 6.6 to 16.0 by axis.", "N₂ is taken as no richer than at 1000 K and 1 bar, and all else is at 0 K.", "Only the nearest neighbours are listed, so longer bonds may be left out."], "caution": "Some of these results are doubtful; see the notes after them.", "structure": {"cell": {"a": 3.24, "c": 19.014}, "sites": [["Mo", "3a", 0, 0, 0], ["Se", "3a", 0, 0, 0.4223], ["S", "3a", 0, 0, 0.2534]], "relaxed_in": "r²SCAN+rVV10", "starting_structure": "a calculated one from the Open Quantum Materials Database"}, "values": {"host_band_gap_eV": 1.37, "stable_charges": [0, -1], "transition_levels": [{"charges": "0/-1", "above_valence_band_eV": 0.08, "below_conduction_band_eV": 1.29, "kind": "shallow acceptor"}], "formation_energy_with_fermi_level_at_valence_band_top_eV": {"0": 1.48, "-1": 1.55}, "formation_energy_with_fermi_level_in_mid_gap_eV": 0.87, "growth_for_these_energies": {"favours_the_defect": "most", "chemical_potentials_from_elements_at_0_K_eV": {"N": -1.03, "Se": -1.02}, "in_equilibrium_with": ["the phases into which the crystal would decompose, in its place", "N₂ gas at 1000 K and 1 bar", "solid MoS₂ from the Materials Project", "solid Mo₅N₆ (structure by analogy)"]}}, "ground_state": {"method": "r²SCAN+rVV10", "program": "our DFT code", "energy_above_hull_meV_per_atom": 7, "magnetic_order": "none"}, "notes_on_the_results": {"notes": ["Aligned by the mean electrostatic potential, HSE06's valence-band top lies 0.24 eV below r²SCAN+rVV10's, and its conduction-band bottom 0.19 eV above r²SCAN+rVV10's, whose gap is 0.94 eV with the supercell's settings. Unless it is said below, a deep level stays put while those edges move, so its depth changes by that edge's shift.", "The level (0/−1) is shallow: no deeper state of its hole was found by a search that began in PBEsol, and a hydrogen-like model with a calculated band mass of 0.81 free-electron masses binds it by roughly 0.078 eV.", "At a charge of −1, it has 3 Mo at 2.01 Å, where Se had 3 Mo at 2.52 Å, and lies 0.7 Å off the site.", "These energies put the crystal 7 meV per atom above its competing phases of other formulas, which is within the functional's error, so it is taken as level with them, which narrows the chemical potentials' range or fixes them.", "With the Fermi level at the valence-band top, the formation energy is 1.92 eV at a charge of +1. By these runs that charge is never stable, and in a larger cell the defect may not keep it.", "The remaining notes are on the crystal's structure and ground state.", "At its size, the gap in r²SCAN+rVV10 is typically 20 to 40% too narrow, by our tests, and can be under half the real one."]}, "run_times": {"this_property": ["Our DFT code, r²SCAN single point, 2 runs (3 atoms): 4 s (196 k-points) and 4 s (722 k-points) on 4 vCPUs (AMD EPYC).", "Our DFT code, r²SCAN single point with band energies, 3 runs (3 atoms): from 3 s (196 k-points, bands at 37 k-points) to 7 s (432 k-points, bands at 4 k-points) on 4 vCPUs (AMD EPYC), summing to 15 s.", "Our DFT code, HSE06 single point with band energies (3 atoms, 432 k-points, bands at 3 k-points): 31 s on 16 vCPUs (AMD EPYC).", "Our DFT code, r²SCAN DFPT Γ-point phonons, permittivity and Born charges with their ground state (3 atoms, 338 k-points, further k-points of its own for the field's response): 37 s on 4 vCPUs (AMD EPYC).", "pydefect, finite-size charge corrections, 6 runs: 2 to 3 s each on 4 vCPUs (AMD EPYC), summing to 13 s.", "Its runs, timed or not, include those on the perfect crystal, and any on an element, but not those behind its hull of competing phases."]}}